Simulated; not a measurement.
{"formula": "NaH", "space_group": "Fm-3m", "property": "relaxed structure and ground state", "method": {"name": "optB86b-vdW", "program": "VASP 6.6.1", "in_general": "The crystal is relaxed with density functional theory in VASP, a plane-wave PAW code, using optB86b-vdW, a nonlocal van der Waals functional, with spin. DFT starts from a learned potential's guess (PET-MAD or PET-OMat) where that lies near the starting structure, and from the starting structure too where the guess goes far. A few collinear magnetic orders are tried wherever a moment survives, and the relaxation keeps the starting symmetry unless such an order lowers it. All this is at 0 K, for perfectly ordered crystals, without zero-point energy, spin–orbit coupling or a Hubbard U. VASP gives the energies, forces and stresses, and our own optimiser moves the atoms and the cell, with the stress corrected for the finite cutoff."}, "values": {"volume_Å3_per_atom": 13.93, "density_g_per_cm3": 1.43, "formation_energy_eV_per_atom": -0.271, "band_gap_eV": 3.9, "least_direct_gap_eV": 4.74, "magnetic_order": "none"}, "structure": {"cell": {"a": 4.813}, "sites": [["Na", "4a", 0, 0, 0], ["H", "4b", 0.5, 0.5, 0.5]], "relaxed_in": "optB86b-vdW", "starting_structure": "a measured one from the Crystallography Open Database", "before_relaxation": {"space_group": "Fm-3m", "cell": {"a": 4.88}, "sites": [["Na", "4a", 0, 0, 0], ["H", "4b", 0.5, 0.5, 0.5]]}}, "measured": ["Measured at an unlisted temperature: a = 4.880 Å (Wyckoff, Crystal Structures, volume 1, 1963; COD 9008680). The relaxed volume is 4.1% smaller."], "notes_on_the_results": {"notes": ["Relaxed NaH: space group Fm-3m, 2 atoms in the primitive cell, 13.93 Å³ per atom, 1.43 g/cm³", "Neighbours: Na has 6 H at 2.41 Å [NaH₆ octahedron]. H has 6 Na at 2.41 Å. The shortest Na–Na distance is 3.40 Å.", "Formation energy: −0.271 eV per atom, from bcc Na (space group Im-3m) and H₂ molecules.", "Magnetism: no moments survive from a start with parallel spins.", "Band gap (optB86b-vdW): 3.90 eV, indirect, from W to L. The least direct gap is 4.74 eV, at L."]}, "run_times": {"this_calculation": ["VASP, optB86b-vdW single point, 2 runs (2 atoms): 7 s (9×9×9 k-mesh) and 8 s (6×6×6 k-mesh, spin-polarised, light settings) on 16 vCPUs.", "The learned potential PET-OMat, finite-difference Hessian to precondition DFT's relaxation (2 atoms): 9 s on 4 vCPUs (AMD EPYC).", "VASP, optB86b-vdW relaxation (2 atoms, 6×6×6 k-mesh, 3 steps): 16 s on 16 vCPUs (Intel Xeon).", "VASP, optB86b-vdW single point with band energies (2 atoms, 7×7×7 k-mesh, bands at 80 k-points): 21 s on 16 vCPUs (Intel Xeon).", "Together these used 14 vCPU-minutes."]}}